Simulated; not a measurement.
{"formula": "Mg10Si3O14(OH)4", "space_group": "Pnnm", "property": "the elastic constants, and the bulk, shear and Young's moduli", "method": {"name": "small strains, starting from the crystal as relaxed in BLYP", "program": "our DFT code", "run_in": "BLYP", "as_run": ["Our DFT code strained the relaxed crystal, in BLYP."], "in_general": "The cell is strained slightly along each independent direction, its atoms are relaxed, and the elastic constants are read from the stresses, in the ground state's own method and magnetic order. The moduli are Hill's means for a dense polycrystal at 0 K. They say how a perfect crystal gives at first, and nothing of when it yields or breaks. Our DFT code, VASP or ABINIT gives the forces and stresses, and our own scripts fit the constants to them. Outside our DFT code they also relax the atoms, and they correct VASP's stress for its cutoff."}, "notes": ["Our DFT code strained the relaxed crystal, in BLYP."], "values": {"bulk_modulus_in_GPa": 131, "shear_modulus_in_GPa": 83, "Young's_modulus_in_GPa": 206}, "structure": {"cell": {"a": 5.193, "b": 14.214, "c": 8.868}, "sites": [["Mg", "4e", 0, 0, 0.3417], ["Mg", "4f", 0, 0.5, 0.3214], ["Mg", "4g", 0.3295, 0.1746, 0], ["Mg", "8h", 0.1588, 0.8229, 0.1765], ["H", "8h", 0.0781, 0.1922, 0.3972], ["Si", "2a", 0, 0, 0], ["Si", "4g", 0.0145, 0.3766, 0], ["O", "4g", 0.0083, 0.2593, 0], ["O", "4g", 0.2912, 0.5861, 0], ["O", "4g", 0.3046, 0.9209, 0], ["O", "8h", 0.0182, 0.2476, 0.3413], ["O", "8h", 0.1437, 0.0731, 0.1446], ["O", "8h", 0.1678, 0.4136, 0.1558]], "relaxed_in": "BLYP", "starting_structure": "a published one from the Crystallography Open Database, whose coordinates are uncertain"}, "notes_on_the_results": {"notes": ["Elastic constants in GPa (atoms relaxed under strains of about 1%, x along a and y in the plane of a and b): C₁₁ = 242, C₁₂ = 55.0, C₁₃ = 86.9, C₂₂ = 275, C₂₃ = 63.5, C₃₃ = 252, C₄₄ = 75.3, C₅₅ = 83.7, C₆₆ = 73.6.", "A polycrystal, by Hill's mean: bulk modulus 131 GPa, shear modulus 83.3 GPa, Young's modulus 206 GPa, Poisson's ratio 0.24."]}, "run_times": {"this_calculation": ["Our DFT code, BLYP relaxation in a fixed cell for the elastic constants, 7 runs (70 atoms, 30 k-points): from 12 s (1 step) to 39 s (5 steps) on 16 vCPUs (AMD EPYC), summing to 3.6 min."]}}